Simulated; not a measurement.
{"series": "Capture at the (+2/+1) level of P_Ge in SiGe, ordered as zinc blende (the real alloy is random), alone and with a neighbouring defect", "what_changes": "the neighbour", "about": "These values are gathered from the members' own records, and the series may have further members that aren't given here. A pair of members is compared in the methods that have both. The methods disagree on it if two put it in opposite orders, each by more than any stated margin, and it's otherwise too close to tell if one is within that margin. Signs are counted likewise. A percentage is null where the mean size is within the margin. Agreement between methods doesn't show that they're right.", "quantities": [{"quantity": "the level above the valence band, in eV", "methods_and_checks": ["DFT, in supercells of 120 to 224 sites, with the screened hybrid HSE06, r²SCAN with 1/ε∞ of exact exchange (DD-r²SCAN), the middle-range hybrid HISS and plain r²SCAN. Each has its own band edges and its own curves, along the line between the two charges' minima. A small v is a vacancy. HSE06's levels passed their lab check, missing 55 measured ones, mostly in Si, Ge and GaN, by 0.13 eV on average (10% of the gap), while HISS's and r²SCAN's failed it. HSE06's differences within a host missed by 0.14 eV, nearly their own mean size, its only three in oxides were about 0.4 eV too shallow, and no gate oxide or silicon nitride was checked."], "members": [{"member": "P_Ge–P_Ge", "note": "Its own record has further notes.", "HSE06": 0.83, "HISS": 1.07, "r²SCAN": 0.56}, {"member": "P_Ge–P_Si", "note": "Its own record has further notes. The search for starts, in HSE06 or r²SCAN, met a state well under its own lowest P_Ge–P_Si(+2), at this charge or another, in which the host had rearranged further or another defect had formed. That state wasn't taken as a start.", "HSE06": 0.31, "HISS": 0.45, "r²SCAN": 0.04}, {"member": "P_Ge–Sb_Si", "note": "Its own record has further notes."}]}, {"quantity": "the mean of the two charges' relaxation energies, in eV", "methods_and_checks": ["DFT, in supercells of 120 to 224 sites, with the screened hybrid HSE06, r²SCAN with 1/ε∞ of exact exchange (DD-r²SCAN), the middle-range hybrid HISS and plain r²SCAN. Each has its own band edges and its own curves, along the line between the two charges' minima. A small v is a vacancy. These missed their lab check: 20 in HSE06, mostly in GaN, were too large by 0.17 eV on average (53% of their mean), as an offset and not a factor, though changes within a host were good to 28%."], "members": [{"member": "P_Ge–P_Ge", "note": "Its own record has further notes. HSE06's, DD-r²SCAN's, HISS's and r²SCAN's rest on an extended curve.", "HSE06": 0.18, "DD-r²SCAN": 0.19, "HISS": 0.21}, {"member": "P_Ge–P_Si", "note": "Its own record has further notes.", "HISS": 0.5, "r²SCAN": 0.34}, {"member": "P_Ge–Sb_Si", "note": "Its own record has further notes.", "HSE06": 0.24, "r²SCAN": 0.21}]}, {"quantity": "the classical barrier to capturing an electron, in eV, where the level is in the gap and the curves give one under 2.5", "methods_and_checks": ["DFT, in supercells of 120 to 224 sites, with the screened hybrid HSE06, r²SCAN with 1/ε∞ of exact exchange (DD-r²SCAN), the middle-range hybrid HISS and plain r²SCAN. Each has its own band edges and its own curves, along the line between the two charges' minima. A small v is a vacancy. These missed their lab check: half of 16 in HSE06 were 0.12 to 2.3 eV where the measured activation energy is under 0.09, so a high one doesn't show that the real capture is slow."], "members": [{"member": "P_Ge–P_Ge", "note": "Its own record has further notes. HSE06's, DD-r²SCAN's, HISS's and r²SCAN's rest on an extended curve.", "HSE06": 0.03, "DD-r²SCAN": 0.06, "HISS": 0.02, "r²SCAN": 0.01}, {"member": "P_Ge–P_Si", "note": "Its own record has further notes. HSE06's is 0.2 to 0.4, by where the extension begins."}, {"member": "P_Ge–Sb_Si", "note": "Its own record has further notes. HSE06's, DD-r²SCAN's and HISS's rest on an extended curve."}]}, {"quantity": "the classical barrier to capturing a hole, in eV, where the level is in the gap and the curves give one under 2.5", "methods_and_checks": ["DFT, in supercells of 120 to 224 sites, with the screened hybrid HSE06, r²SCAN with 1/ε∞ of exact exchange (DD-r²SCAN), the middle-range hybrid HISS and plain r²SCAN. Each has its own band edges and its own curves, along the line between the two charges' minima. A small v is a vacancy. These missed their lab check: half of 16 in HSE06 were 0.12 to 2.3 eV where the measured activation energy is under 0.09, so a high one doesn't show that the real capture is slow."], "members": [{"member": "P_Ge–P_Ge", "note": "Its own record has further notes."}, {"member": "P_Ge–P_Si", "note": "Its own record has further notes.", "HSE06": 0.01, "DD-r²SCAN": 0.03, "HISS": 0.01, "r²SCAN": 0.08}, {"member": "P_Ge–Sb_Si", "note": "Its own record has further notes. r²SCAN's rests on an extended curve.", "HSE06": 0.07, "DD-r²SCAN": 0.03, "r²SCAN": 0.0}]}]}